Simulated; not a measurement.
{"formula": "YbPt2Si", "space_group": "Pnma", "property": "optical response and colour of a metal", "method": {"name": "r²SCAN", "program": "dft", "known_error": "In our tests on 21 metals, its reflectance near 633 nm missed the measured one by 4 percentage points in the median, but by 19 to 28 in copper, TiN and AuAl₂, and in an earlier test by 38 in VN."}, "notes": ["The spectrum is that of independent particles, without local fields or spin–orbit coupling. The free electrons' damping isn't calculated, but taken as 0.1 eV. The transitions between bands are smeared by 0.1 eV, and their lifetimes, which would smooth peaks and dips, are left out.", "A reflectance is a flat surface's at normal incidence, and the colour is that of its mirror reflection in daylight. They and ε are means over polarisations. The film is free-standing and has that mean ε, and the sunlight is AM1.5G. The sphere is far smaller than the wavelength, and a value for a range is a mean over photon energy.", "These are the figures of the magnetic order that is given, and can change much with that order. The plasma energy and colour can be far off if the moments are false. Correlation, which makes the electrons of a narrow f band heavier, is left out, so the real plasma energies are probably lower. r²SCAN misplaces the f levels of Yb, so the transitions from or to them are unreliable.", "The lowest plasmon is taken as the first energy at which ε₁ rises through zero with an ε₂ under 2, or under 5 if that zero is sharp. The strongest peak of energy loss can lie far higher. Over 8 eV ε₁ often grazes zero, so the plasmon can be many eV wide, and another zero could have counted. Its energy hasn't been tested against measurement.", "The remaining notes are on the crystal's structure and ground state.", "A real form can lie above another if it is made at high pressure or temperature. DFT can also misrank two forms, as r²SCAN puts rutile above anatase, and hcp Co above bcc.", "r²SCAN binds trivalent Yb too weakly, by about 0.6 eV for each Yb atom beyond its usual error, and divalent YbCl₂ by 0.4, in our tests against measurement. It also puts Yb's filled 4f levels too high, which narrows the gap of a compound of divalent Yb or closes it.", "r²SCAN can give a metal moments that are too large, or that the real one lacks, and can choose the wrong order."], "caution": "The crystal's structure or ground state is in some doubt; see the notes after the results.", "structure": {"cell": {"a": 7.305, "b": 6.914, "c": 5.462}, "sites": [["Yb", "4c", 0.0231, 0.25, 0.1295], ["Pt", "8d", 0.1758, 0.052, 0.5979], ["Si", "4c", 0.3768, 0.25, 0.8701]], "relaxed_in": "r²SCAN", "starting_structure": "a measured one from the Crystallography Open Database"}, "values": {"unscreened_plasma_energy_of_free_electrons_eV": 1.77, "least_unscreened_plasma_energy_over_polarisations_eV": 1.29, "polarisation_of_plasmon_and_onset": "along b", "lowest_plasmon_eV": 17.05, "interband_onset_eV": null, "reflectance_percent": {"450 nm": 46, "550 nm": 49, "633 nm": 50, "650 nm": 50}, "permittivity_at_633_nm": {"ε1": 3.7, "ε2": 18}, "interband_ε2": {"0.5 eV": 63, "0.75 eV": 39, "1 eV": 29, "1.25 eV": 27, "1.5 eV": 20, "2 eV": 18, "3 eV": 13, "5 eV": 6.6}, "colour_CIELAB": {"L*": 76, "a*": -1, "b*": 3, "C*": 3}, "sunlight_absorbed_by_an_opaque_piece_percent": 47, "daylight_through_a_10_nm_film_percent": 26, "width_of_hyperbolic_range_eV": 0.0, "absorption_of_a_small_sphere_in_water_um2_per_um3": {"400 to 700 nm": 15, "700 to 1350 nm": 5.9}, "mean_interband_ε2_from_800_to_2500_nm": 33}, "ground_state": {"method": "r²SCAN", "program": "dft", "energy_above_hull_meV_per_atom": 22, "magnetic_order": "antiferromagnetic", "kind_of_order_is_decided_in_this_method": false}, "notes_on_the_results": {"notes": ["The DFT code found the electrons' ground state again for the spectrum, with its own PAW datasets, at the structure that an earlier build had relaxed. The spectrum's ε₁ includes, at each photon energy, the part from the empty bands above those that are summed, and from the atoms' cores where their datasets allow that.", "The free electrons' plasma energy is 1.77 eV (1.3 along a, 2.1 along b and 1.8 along c). The plasmon is given for light polarised along b, where the crystal conducts best. That polarisation's ε₁ first rises through zero at 1.66 eV, but with an ε₂ of 18 that is too damped to count as a plasmon. The lowest zero that is sharp, or has little loss, is the plasmon at 17.05 eV.", "For light polarised along b, the ε₂ of the transitions between bands is already over 1 at 0.3 eV, the lowest energy that is looked at, so no onset is given. A clear window, in which it stays under 1 just above the plasmon, is looked for only where the plasmon lies under 5 eV.", "At 633 nm, by axis, ε is 11 + 17i along a, −0.39 + 15i along b and 0.95 + 21i along c. Depending on the polarisation, it reflects 46% along a, 50% along b and 54% along c, a contrast of 8 points.", "The absorption of a small sphere of it in water has no strong, clear peak between 0.5 and 5 eV, but rises to 56 μm² per μm³ by 5 eV. The sphere's plasmon needs ε₁ near −3.5 and a small ε₂.", "From 3.15 eV to 4.90 eV, ε₁ is negative for one polarisation and positive for another, and that is the widest of several such stretches. But to count as hyperbolic it has to be larger in size than ε₂ in both, and no such range is 0.05 eV wide. Within that stretch it comes nearest at 4.33 eV, where ε is 0.24 + 10i along a, −1.5 + 8.1i along b and 1.1 + 6.1i along c.", "ε₁ only grazes zero at the plasmon of 17.05 eV, so a small change in ε₁ would remove that crossing. At energies just above the plasmon it stays under 0.04, and it turns negative again at 17.29 eV. Its widest positive stretch after that is from 17.88 eV to the spectrum's end, at 24.00 eV.", "The remaining notes are on the crystal's structure and ground state.", "The crystal lies 22 meV per atom above another structure of this formula, one built by analogy with a form of CePt₂Si, in space group Cmcm.", "The magnetic order is undecided, since the lowest states are too close to rank with confidence."]}, "run_times": {"this_property": ["r²SCAN single point with independent-particle optics (16 atoms, 336 k-points, 143 empty bands, k·p interpolation between 168 of the k-points, spin-polarised): 2.1 min on 16 vCPUs (Intel Xeon)."]}}